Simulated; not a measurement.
{"film": "amorphous In–Ga oxide (In:Ga = 1:5)", "defect": "an oxygen vacancy", "method": "Plane-wave PAW DFT in VASP 6.6.1, with the potentials In_d, Ga_d_GW, Zn, O and H, at 450 eV, in a periodic amorphous cell of about 72 metal atoms, made self-consistent at the one k-point (¼, ¼, ¼). Each run begins with a rough one in PBEsol, which in a charged cell gives a BRMIX warning, as it starts from neutral atoms. Every run is a single point at a structure that r²SCAN relaxed in our DFT code, in a cell that a learned potential had quenched. A defect's structure is a minimum from a search about one site. It needn't be the lowest there, nor its charge the stable one. The cell has one defect for about 100 O, and a uniform background cancels any charge. Its O are matched to the perfect film's by the least movement, which also names any vacant site, and a distance from the defect is from the nearest of that site and its H. The O K edge is the absorption of X-rays by one O's 1s electron, in the dipole approximation, as the mean of three polarisations. The cell is made self-consistent, without spin, with a whole 1s electron or half of one taken from that O and from the cell, in the meta-GGA r²SCAN or LAK. With that density held, the empty levels are found at four special k-points. A line's energy is its level, plus the cost in total energy of the whole hole in the same functional, plus one constant for each method, which puts crystalline ZnO's highest peak at 537.6 eV, the median of seven published spectra, which span 1.1 eV. Lines are Gaussians, 1 eV wide at half height, and there are no vibrations or excitations of a second electron. Everything is for 528 to 548 eV. The edge is where the cross-section first reaches 0.25 Mb, the mean energy is weighted by it, and a peak is a maximum that stands out by 3% of the highest. An initial-state shift is the depth of r²SCAN's 1s level with no hole, less the mean in the perfect cell. For that, the levels of the half of the atoms that lie furthest from the defect are aligned with the perfect cell's. The O is the hydroxyl's, or at a vacancy the one within 4 Å whose level the vacancy changes most, up or down. It's compared with the O at the same site of the perfect film. A film's spectrum would be the mean over all its O. The initial-state shifts aren't corrected for the charged defect's periodic images or background. In, Ga and Zn count as bonded to O within 2.65, 2.35 and 2.5 Å, and to H within 2.45, 2.2 and 2.25, and H to O within 1.3.", "film's_making": "The film is modelled by 8 cubic, periodic and stoichiometric cells of 180 atoms, with no surface and no hydrogen of their own. A learned potential cooled each from a melt, at 10 K/ps from 1,900 to 700 K, at no pressure. r²SCAN relaxed the cells to zero pressure, though a cube keeps a shear stress of about 1 GPa, and aged them: it put a vacancy (neutral, and +2) or a proton at each O, or a hydride beside each metal atom, relaxed, undid that and relaxed again, and kept any form that was over 0.04 eV lower with no O–O or metal–metal bond. A wider search can still find lower ones. A sputtered or ALD film isn't made so, and its structure may differ.", "known_errors": "At three sites in r²SCAN with a whole hole, a 3×3×3 mesh in place of the four k-points changed the cross-section by 1% on average, and moved the edge and peaks by at most 0.1 eV, though a faint peak can come or go. No larger cell was tried, and no second code has repeated a spectrum.", "lab_check": "Six measured peaks of crystalline β-Ga₂O₃, In₂O₃ and Mg(OH)₂ were compared with our nearest ones. On the scale that we had fixed beforehand, from the highest peaks of ZnO and MgO, r²SCAN's with a whole hole were 1.0 eV off on average, or 30% of the peaks' spacing, which misses our bar of 15%. That matched different peaks of MgO, so after seeing the spectra we set the scale here on ZnO alone. On it the miss is 0.5 eV (15%) with a whole hole in either functional, which is no fresh test. Half a hole does as well on the oxides, but gives no separate first peak in the hydroxide. The heights weren't checked, and we found no measured spectrum of a film like these or of a defect.", "series": "O K edges: oxygen vacancies in amorphous In–Ga oxide (In:Ga = 1:5)", "cell": {"name": "cell 2, site 84", "atoms_with_no_defect": "In12 Ga60 O108", "side_Å": 12.98, "film's_density_g/cm³": 5.5}, "charge": "+2", "metals_about_the_vacant_site_in_the_perfect_film": "In2Ga2", "atoms_within_4_Å_of_the_defect_or_described_below,_by_their_numbers_in_this_cell,_xyz_in_Å": "the vacant site: 0.00 0.00 0.00; Ga 24: 1.61 -1.10 0.47; In 6: -0.88 1.18 1.84; O 83: 0.40 -2.34 0.80; O 134: 2.38 0.57 0.60; O 172: -2.00 1.62 0.13; O 73: 0.74 0.03 2.62; O 177: 1.98 -1.51 -1.41; O 121: 0.62 0.74 -2.82; In 1: 1.82 2.35 -0.45; O 105: 0.88 2.54 1.48; Ga 58: 0.82 -1.11 -2.83; O 155: -2.79 -1.45 -0.34; In 0: -1.22 2.02 -2.24; O 157: -0.80 -1.95 -2.65; Ga 22: -1.78 -2.60 -1.25; O 148: -2.59 0.50 -2.39; O 152: 0.34 3.20 -1.64; Ga 16: 2.14 1.50 2.64; O 80: -2.45 0.19 2.85; O 153: 3.28 -1.91 0.84; In 10: -3.87 0.34 -0.72", "about_this_form": ["The film doesn't go back once this defect is undone, so its changes include a lasting rearrangement."], "O": "atom 177", "is": "the most changed O within 4 Å", "neighbours_(and_how_many_O_each_metal_has)": "Ga at 1.87 Å (5 O), Ga at 1.88 Å (4 O), Ga at 1.96 Å (4 O)", "from_the_defect_Å": 2.87, "in_the_perfect_film": "Ga at 1.81 Å (5 O), Ga at 1.84 Å (4 O), Ga at 2.31 Å (6 O)", "moved_from_there_Å": 0.13, "initial-state_shift_in_r²SCAN_eV": 0.26, "of_which_the_change_from_the_perfect_film_eV": 0.76, "absorption_in_the_perfect_film": {"cross-section_in_Mb_at_every_0.5_eV_from_528_eV": {"r²SCAN, whole hole": "0.00 0.00 0.00 0.00 0.00 0.01 0.06 0.16 0.31 0.52 0.63 0.62 0.65 0.65 0.64 0.77 0.95 0.92 0.90 0.99 0.96 0.78 0.71 0.66 0.57 0.55 0.54 0.50 0.46 0.43 0.41 0.39 0.38 0.39 0.38 0.35 0.32 0.30 0.28 0.27 0.28", "r²SCAN, half a hole": "0.00 0.00 0.00 0.00 0.00 0.02 0.07 0.14 0.26 0.45 0.60 0.62 0.62 0.61 0.66 0.80 0.86 0.83 0.95 1.14 1.13 1.01 0.98 0.88 0.82 0.80 0.75 0.67 0.56 0.51 0.50 0.48 0.48 0.49 0.46 0.43 0.40 0.37 0.34 0.32 0.33", "LAK, whole hole": "0.00 0.00 0.00 0.00 0.00 0.02 0.10 0.21 0.36 0.53 0.57 0.55 0.59 0.61 0.63 0.80 0.96 0.91 0.89 0.92 0.88 0.74 0.69 0.64 0.55 0.52 0.53 0.50 0.46 0.41 0.38 0.37 0.37 0.38 0.38 0.34 0.32 0.29 0.27 0.26 0.28"}, "peaks_in_eV_(and_Mb)": {"r²SCAN, whole hole": "536.1 (0.97), 537.6 (1.00)", "r²SCAN, half a hole": "537.7 (1.17)", "LAK, whole hole": "536.1 (0.97), 537.6 (0.92)"}, "edge_eV": {"r²SCAN, whole hole": 531.83, "r²SCAN, half a hole": 531.96, "LAK, whole hole": 531.64}, "mean_energy_eV": {"r²SCAN, whole hole": 538.65, "r²SCAN, half a hole": 539.08, "LAK, whole hole": 538.61}}, "absorption_with_the_defect": {"cross-section_in_Mb_at_every_0.5_eV_from_528_eV": {"r²SCAN, whole hole": "0.00 0.00 0.00 0.00 0.00 0.00 0.00 0.02 0.10 0.29 0.58 0.83 0.93 0.88 0.73 0.62 0.65 0.84 0.88 0.85 1.03 1.08 0.88 0.75 0.70 0.60 0.57 0.59 0.57 0.56 0.48 0.40 0.36 0.36 0.33 0.27 0.23 0.24 0.26 0.28 0.28", "r²SCAN, half a hole": "0.00 0.00 0.00 0.00 0.00 0.00 0.01 0.05 0.12 0.23 0.40 0.61 0.86 0.97 0.79 0.62 0.66 0.78 0.78 0.92 1.14 1.12 1.04 1.07 0.99 0.88 0.86 0.83 0.79 0.72 0.61 0.53 0.51 0.48 0.39 0.32 0.30 0.31 0.32 0.31 0.32", "LAK, whole hole": "0.00 0.00 0.00 0.00 0.00 0.00 0.00 0.03 0.15 0.38 0.63 0.80 0.85 0.79 0.67 0.61 0.69 0.85 0.85 0.84 0.97 0.97 0.84 0.75 0.69 0.57 0.54 0.57 0.56 0.54 0.47 0.39 0.35 0.35 0.33 0.27 0.23 0.24 0.26 0.28 0.28"}, "peaks_in_eV_(and_Mb)": {"r²SCAN, whole hole": "534.1 (0.94), 536.8 (0.90), 538.3 (1.10)", "r²SCAN, half a hole": "534.4 (0.97), 538.2 (1.16)", "LAK, whole hole": "534.0 (0.85), 536.7 (0.88), 538.2 (1.00), 541.6 (0.58)"}, "edge_eV": {"r²SCAN, whole hole": 532.41, "r²SCAN, half a hole": 532.55, "LAK, whole hole": 532.23}, "mean_energy_eV": {"r²SCAN, whole hole": 538.77, "r²SCAN, half a hole": 539.28, "LAK, whole hole": 538.73}}, "change_from_the_perfect_film_eV": {"edge": {"r²SCAN, whole hole": 0.58, "r²SCAN, half a hole": 0.59, "LAK, whole hole": 0.59}, "mean energy": {"r²SCAN, whole hole": 0.12, "r²SCAN, half a hole": 0.21, "LAK, whole hole": 0.12}}, "run_times": ["r²SCAN ground state, with core levels and field gradients, in VASP, 2 runs (179 to 180 atoms): 622 to 685 s each on 16 vCPUs (AMD EPYC, Intel Xeon).", "r²SCAN single point with a core hole, and its absorption at that density, in VASP, 2 runs (179 to 180 atoms): 2,101 to 2,361 s each on 16 vCPUs (AMD EPYC, Intel Xeon).", "r²SCAN single point with half a core hole, and its absorption at that density, in VASP, 2 runs (179 to 180 atoms): 2,340 to 3,998 s each on 16 vCPUs (AMD EPYC).", "LAK single point with a core hole, and its absorption at that density, in VASP, 2 runs (179 to 180 atoms): 2,377 to 2,390 s each on 16 vCPUs (AMD EPYC, Intel Xeon).", "LAK ground state, with core levels and field gradients, in VASP, 2 runs (179 to 180 atoms): 793 to 851 s each on 16 vCPUs (AMD EPYC)."]}